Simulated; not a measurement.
{"material": "amorphous B₀.₇Ge₀.₃O₁.₆₅ on GaN", "family": "amorphous insulators on GaN and silicon carbide", "design": {"channel": "GaN", "host": "B", "guest": "Ge", "share": 0.3, "nitrogen": 0}, "what": "one periodic stack of amorphous B₀.₇Ge₀.₃O₁.₆₅ and GaN(0001), with two interfaces", "formula": "Ga120B34Ge15H18N120O90", "method": "Quenched from the melt with the learned potential PET-MAD, and partly relaxed in r²SCAN with the channel's inner planes held. The barriers use this stack's line-up, HSE06 edges for the channel, and dielectric-dependent PBE0 edges for the vibrating glass. The channel is two mirrored halves, whose backs are capped with hydrogen and face each other across a gap.", "check_against_measurements": {"summary": "Barriers for holes were compared with 18 photoemission values from three groups, mostly of simple oxides on GaN. A change of insulator within one group's values was 0.63 eV off, against 1.03 eV for predicting no change, but among the metal oxides alone it was hardly better than predicting no change. Barriers for electrons failed the same check (1.6 eV off, no better than no change), and oxynitrides, the interface's own dipole and the other properties are unchecked.", "properties": {"barrier for holes": {"bar": "missed, with an error in a change of 0.63 eV, where 0.5 was allowed and predicting no change gives 1.03", "least_change_taken_as_resolved": "0.65 eV"}}, "failed": {"barrier for electrons": "an error in a change of 1.63 eV, against a bar of 0.50 and 1.60 for predicting no change"}}, "known_limit": "Against 12 measured cases on GaN and SiC, ten of this method's conduction edges were within about 0.8 eV, as often high as low. MgO's was about 3 eV too low, and that of an oxide of Al and Ti 1.5 eV too high. So a change in the barrier for electrons between insulators was no better than predicting none.", "caveats": ["By our own rule, a cell is partly crystallised if its cations' strongest Bragg peak is over half a perfect crystal's. Glassy ones have 0.15 to 0.4 of it, and some lie between.", "The hybrid's gaps of these glasses can miss those of real films by about 2 eV either way. Silica's is 9.9 eV against a measured 8.9 (Afanas'ev and Stesmans, 2000), and MgO's barriers on GaN are 2.3 eV for holes and 0.1 for electrons, against a measured 1.2 and 2.8 (Supardan and colleagues, 2019)."], "quench_ps": 14.1, "partly_crystallised": false, "strongest_bragg_peak_of_the_cations": 0.303, "barriers_ev": {"electrons": 2.249, "holes": 3.481}, "r2scan_gap_at_one_k_point_ev": 0.066, "largest_force_left_ev_angstrom": 0.707, "structure_from_learned_potential": {"lattice_angstrom": [[9.567, 5.524, 0.0], [-9.567, 5.524, 0.0], [0.0, 0.0, 48.044]], "sites_fractional": [["Ga", 0.0007, 0.5042, 0.5823], ["Ga", 0.1636, 0.8394, 0.584], ["Ga", 0.0063, 0.0052, 0.5828], ["Ga", 0.164, 0.3404, 0.5821], ["Ga", 0.334, 0.6732, 0.5814], ["Ga", 0.3259, 0.1798, 0.5835], ["Ga", 0.4867, 0.4856, 0.5835], ["Ga", 0.6657, 0.8363, 0.5851], ["Ga", 0.496, 0.004, 0.5837], ["Ga", 0.6653, 0.3329, 0.5831], ["Ga", 0.8325, 0.6642, 0.5848], ["Ga", 0.8322, 0.1663, 0.5833], ["N", 0.1655, 0.6709, 0.5697], ["N", 0.3289, 0.0102, 0.5709], ["N", 0.1631, 0.1764, 0.5679], ["N", 0.3324, 0.5067, 0.5699], ["N", 0.5014, 0.8384, 0.5698], ["N", 0.5029, 0.3325, 0.5685], ["N", 0.6599, 0.6613, 0.5737], ["N", 0.8353, 0.9993, 0.5707], ["N", 0.6646, 0.1656, 0.5707], ["N", 0.8333, 0.5003, 0.5702], ["N", 0.9963, 0.8332, 0.5704], ["N", 0.9954, 0.3358, 0.5697], ["Ga", 0.1663, 0.6673, 0.5295], ["Ga", 0.3327, 0.0019, 0.5304], ["Ga", 0.1667, 0.1677, 0.5288], ["Ga", 0.3335, 0.5007, 0.5294], ["Ga", 0.5009, 0.8345, 0.5297], ["Ga", 0.5003, 0.3328, 0.5291], ["Ga", 0.6658, 0.6658, 0.5312], ["Ga", 0.8339, 0.9998, 0.5302], ["Ga", 0.6661, 0.1664, 0.5301], ["Ga", 0.8332, 0.5, 0.5299], ["Ga", 0.9998, 0.8332, 0.53], ["Ga", 0.9993, 0.3333, 0.5295], ["N", 0.0, 0.5, 0.5166], ["N", 0.1667, 0.8333, 0.5166], ["N", 0.0, 0.0, 0.5166], ["N", 0.1667, 0.3333, 0.5166], ["N", 0.3333, 0.6667, 0.5166], ["N", 0.3333, 0.1667, 0.5166], ["N", 0.5, 0.5, 0.5166], ["N", 0.6667, 0.8333, 0.5166], ["N", 0.5, 0.0, 0.5166], ["N", 0.6667, 0.3333, 0.5166], ["N", 0.8333, 0.6667, 0.5166], ["N", 0.8333, 0.1667, 0.5166], ["Ga", 0.0, 0.5, 0.4759], ["Ga", 0.1667, 0.8333, 0.4759], ["Ga", 0.0, 0.0, 0.4759], ["Ga", 0.1667, 0.3333, 0.4759], ["Ga", 0.3333, 0.6667, 0.4759], ["Ga", 0.3333, 0.1667, 0.4759], ["Ga", 0.5, 0.5, 0.4759], ["Ga", 0.6667, 0.8333, 0.4759], ["Ga", 0.5, 0.0, 0.4759], ["Ga", 0.6667, 0.3333, 0.4759], ["Ga", 0.8333, 0.6667, 0.4759], ["Ga", 0.8333, 0.1667, 0.4759], ["N", 0.1667, 0.6667, 0.4626], ["N", 0.3333, 1.0, 0.4626], ["N", 0.1667, 0.1667, 0.4626], ["N", 0.3333, 0.5, 0.4626], ["N", 0.5, 0.8333, 0.4626], ["N", 0.5, 0.3333, 0.4626], ["N", 0.6667, 0.6667, 0.4626], ["N", 0.8333, 1.0, 0.4626], ["N", 0.6667, 0.1667, 0.4626], ["N", 0.8333, 0.5, 0.4626], ["N", 0.0, 0.8333, 0.4626], ["N", 1.0, 0.3333, 0.4626], ["Ga", 0.1667, 0.6667, 0.4218], ["Ga", 0.3333, 1.0, 0.4218], ["Ga", 0.1667, 0.1667, 0.4218], ["Ga", 0.3333, 0.5, 0.4218], ["Ga", 0.5, 0.8333, 0.4218], ["Ga", 0.5, 0.3333, 0.4218], ["Ga", 0.6667, 0.6667, 0.4218], ["Ga", 0.8333, 1.0, 0.4218], ["Ga", 0.6667, 0.1667, 0.4218], ["Ga", 0.8333, 0.5, 0.4218], ["Ga", 0.0, 0.8333, 0.4218], ["Ga", 1.0, 0.3333, 0.4218], ["N", 0.0, 0.5, 0.4085], ["N", 0.1667, 0.8333, 0.4085], ["N", 0.0, 0.0, 0.4085], ["N", 0.1667, 0.3333, 0.4085], ["N", 0.3333, 0.6667, 0.4085], ["N", 0.3333, 0.1667, 0.4085], ["N", 0.5, 0.5, 0.4085], ["N", 0.6667, 0.8333, 0.4085], ["N", 0.5, 0.0, 0.4085], ["N", 0.6667, 0.3333, 0.4085], ["N", 0.8333, 0.6667, 0.4085], ["N", 0.8333, 0.1667, 0.4085], ["Ga", 0.0, 0.5, 0.3678], ["Ga", 0.1667, 0.8333, 0.3678], ["Ga", 0.0, 0.0, 0.3678], ["Ga", 0.1667, 0.3333, 0.3678], ["Ga", 0.3333, 0.6667, 0.3678], ["Ga", 0.3333, 0.1667, 0.3678], ["Ga", 0.5, 0.5, 0.3678], ["Ga", 0.6667, 0.8333, 0.3678], ["Ga", 0.5, 0.0, 0.3678], ["Ga", 0.6667, 0.3333, 0.3678], ["Ga", 0.8333, 0.6667, 0.3678], ["Ga", 0.8333, 0.1667, 0.3678], ["N", 0.1667, 0.6667, 0.3544], ["N", 0.3333, 1.0, 0.3544], ["N", 0.1667, 0.1667, 0.3544], ["N", 0.3333, 0.5, 0.3544], ["N", 0.5, 0.8333, 0.3544], ["N", 0.5, 0.3333, 0.3544], ["N", 0.6667, 0.6667, 0.3544], ["N", 0.8333, 1.0, 0.3544], ["N", 0.6667, 0.1667, 0.3544], ["N", 0.8333, 0.5, 0.3544], ["N", 0.0, 0.8333, 0.3544], ["N", 1.0, 0.3333, 0.3544], ["H", 0.3333, 1.0, 0.3332], ["H", 0.1667, 0.1667, 0.3332], ["H", 0.3333, 0.5, 0.3332], ["H", 0.5, 0.8333, 0.3332], ["H", 0.6667, 0.6667, 0.3332], ["H", 0.6667, 0.1667, 0.3332], ["H", 0.8333, 0.5, 0.3332], ["H", 0.0, 0.8333, 0.3332], ["H", 1.0, 0.3333, 0.3332], ["Ga", 0.9993, 0.4983, 0.0], ["Ga", 0.1736, 0.834, 0.9988], ["Ga", 0.9939, 0.9956, 0.0001], ["Ga", 0.1632, 0.3348, 0.9996], ["Ga", 0.3332, 0.6596, 0.9995], ["Ga", 0.3322, 0.166, 0.0001], ["Ga", 0.4997, 0.502, 0.9983], ["Ga", 0.6593, 0.8432, 0.0005], ["Ga", 0.4903, 0.9838, 0.9989], ["Ga", 0.6658, 0.3303, 0.9994], ["Ga", 0.8494, 0.673, 0.9985], ["Ga", 0.8297, 0.1636, 0.9985], ["N", 0.1665, 0.6629, 0.0127], ["N", 0.3361, 0.0041, 0.0148], ["N", 0.162, 0.1661, 0.0121], ["N", 0.332, 0.4941, 0.0142], ["N", 0.4901, 0.823, 0.0159], ["N", 0.501, 0.3362, 0.0123], ["N", 0.6747, 0.6743, 0.0099], ["N", 0.8297, 0.9999, 0.0142], ["N", 0.6617, 0.1612, 0.0124], ["N", 0.8326, 0.4993, 0.013], ["N", 0.0091, 0.8388, 0.0139], ["N", 0.9951, 0.3316, 0.0136], ["Ga", 0.1672, 0.6666, 0.0533], ["Ga", 0.3341, 0.0004, 0.0541], ["Ga", 0.1661, 0.1668, 0.0532], ["Ga", 0.3333, 0.4995, 0.0538], ["Ga", 0.4986, 0.8324, 0.0549], ["Ga", 0.5002, 0.3339, 0.0532], ["Ga", 0.6681, 0.6679, 0.0524], ["Ga", 0.8328, 0.0004, 0.0541], ["Ga", 0.6659, 0.1654, 0.0529], ["Ga", 0.8333, 0.4997, 0.0536], ["Ga", 0.0019, 0.8343, 0.0539], ["Ga", 0.9992, 0.3329, 0.0537], ["N", 0.0, 0.5, 0.0674], ["N", 0.1667, 0.8333, 0.0674], ["N", 0.0, 0.0, 0.0674], ["N", 0.1667, 0.3333, 0.0674], ["N", 0.3333, 0.6667, 0.0674], ["N", 0.3333, 0.1667, 0.0674], ["N", 0.5, 0.5, 0.0674], ["N", 0.6667, 0.8333, 0.0674], ["N", 0.5, 0.0, 0.0674], ["N", 0.6667, 0.3333, 0.0674], ["N", 0.8333, 0.6667, 0.0674], ["N", 0.8333, 0.1667, 0.0674], ["Ga", 0.0, 0.5, 0.1081], ["Ga", 0.1667, 0.8333, 0.1081], ["Ga", 0.0, 0.0, 0.1081], ["Ga", 0.1667, 0.3333, 0.1081], ["Ga", 0.3333, 0.6667, 0.1081], ["Ga", 0.3333, 0.1667, 0.1081], ["Ga", 0.5, 0.5, 0.1081], ["Ga", 0.6667, 0.8333, 0.1081], ["Ga", 0.5, 0.0, 0.1081], ["Ga", 0.6667, 0.3333, 0.1081], ["Ga", 0.8333, 0.6667, 0.1081], ["Ga", 0.8333, 0.1667, 0.1081], ["N", 0.1667, 0.6667, 0.1214], ["N", 0.3333, 1.0, 0.1214], ["N", 0.1667, 0.1667, 0.1214], ["N", 0.3333, 0.5, 0.1214], ["N", 0.5, 0.8333, 0.1214], ["N", 0.5, 0.3333, 0.1214], ["N", 0.6667, 0.6667, 0.1214], ["N", 0.8333, 1.0, 0.1214], ["N", 0.6667, 0.1667, 0.1214], ["N", 0.8333, 0.5, 0.1214], ["N", 0.0, 0.8333, 0.1214], ["N", 1.0, 0.3333, 0.1214], ["Ga", 0.1667, 0.6667, 0.1622], ["Ga", 0.3333, 1.0, 0.1622], ["Ga", 0.1667, 0.1667, 0.1622], ["Ga", 0.3333, 0.5, 0.1622], ["Ga", 0.5, 0.8333, 0.1622], ["Ga", 0.5, 0.3333, 0.1622], ["Ga", 0.6667, 0.6667, 0.1622], ["Ga", 0.8333, 1.0, 0.1622], ["Ga", 0.6667, 0.1667, 0.1622], ["Ga", 0.8333, 0.5, 0.1622], ["Ga", 0.0, 0.8333, 0.1622], ["Ga", 1.0, 0.3333, 0.1622], ["N", 0.0, 0.5, 0.1755], ["N", 0.1667, 0.8333, 0.1755], ["N", 0.0, 0.0, 0.1755], ["N", 0.1667, 0.3333, 0.1755], ["N", 0.3333, 0.6667, 0.1755], ["N", 0.3333, 0.1667, 0.1755], ["N", 0.5, 0.5, 0.1755], ["N", 0.6667, 0.8333, 0.1755], ["N", 0.5, 0.0, 0.1755], ["N", 0.6667, 0.3333, 0.1755], ["N", 0.8333, 0.6667, 0.1755], ["N", 0.8333, 0.1667, 0.1755], ["Ga", 0.0, 0.5, 0.2162], ["Ga", 0.1667, 0.8333, 0.2162], ["Ga", 0.0, 0.0, 0.2162], ["Ga", 0.1667, 0.3333, 0.2162], ["Ga", 0.3333, 0.6667, 0.2162], ["Ga", 0.3333, 0.1667, 0.2162], ["Ga", 0.5, 0.5, 0.2162], ["Ga", 0.6667, 0.8333, 0.2162], ["Ga", 0.5, 0.0, 0.2162], ["Ga", 0.6667, 0.3333, 0.2162], ["Ga", 0.8333, 0.6667, 0.2162], ["Ga", 0.8333, 0.1667, 0.2162], ["N", 0.1667, 0.6667, 0.2296], ["N", 0.3333, 1.0, 0.2296], ["N", 0.1667, 0.1667, 0.2296], ["N", 0.3333, 0.5, 0.2296], ["N", 0.5, 0.8333, 0.2296], ["N", 0.5, 0.3333, 0.2296], ["N", 0.6667, 0.6667, 0.2296], ["N", 0.8333, 1.0, 0.2296], ["N", 0.6667, 0.1667, 0.2296], ["N", 0.8333, 0.5, 0.2296], ["N", 0.0, 0.8333, 0.2296], ["N", 1.0, 0.3333, 0.2296], ["H", 0.3333, 1.0, 0.2508], ["H", 0.1667, 0.1667, 0.2508], ["H", 0.3333, 0.5, 0.2508], ["H", 0.5, 0.8333, 0.2508], ["H", 0.6667, 0.6667, 0.2508], ["H", 0.6667, 0.1667, 0.2508], ["H", 0.8333, 0.5, 0.2508], ["H", 0.0, 0.8333, 0.2508], ["H", 1.0, 0.3333, 0.2508], ["O", 0.9059, 0.1919, 0.8785], ["Ge", 0.1095, 0.2964, 0.8164], ["O", 0.5106, 0.2273, 0.7442], ["O", 0.5722, 0.9443, 0.8137], ["O", 0.9288, 0.9355, 0.9645], ["O", 0.8751, 0.6704, 0.6215], ["O", 0.6402, 0.8767, 0.8543], ["B", 0.3875, 0.6696, 0.6421], ["O", 0.2522, 0.9462, 0.8557], ["O", 0.3814, 0.4185, 0.844], ["Ge", 0.8978, 0.0435, 0.9431], ["B", 0.0834, 0.4054, 0.9473], ["B", 0.4824, 0.3477, 0.9138], ["O", 0.2422, 0.482, 0.8169], ["O", 0.4114, 0.7473, 0.6652], ["O", 0.662, 0.3557, 0.6202], ["B", 0.0347, 0.8238, 0.6845], ["O", 0.0637, 0.3906, 0.9191], ["O", 0.965, 0.3393, 0.8378], ["O", 0.9639, 0.2253, 0.6916], ["Ge", 0.5508, 0.9205, 0.7788], ["B", 0.8575, 0.8653, 0.7133], ["B", 0.074, 0.4329, 0.6359], ["B", 0.0131, 0.365, 0.6887], ["O", 0.4501, 0.9683, 0.6206], ["O", 0.6695, 0.8816, 0.7622], ["O", 0.4245, 0.5934, 0.9206], ["B", 0.4503, 0.3012, 0.6818], ["O", 0.2426, 0.5518, 0.7422], ["B", 0.89, 0.5781, 0.8869], ["O", 0.1575, 0.2069, 0.6542], ["O", 0.2494, 0.1778, 0.7631], ["O", 0.0283, 0.7098, 0.6708], ["O", 0.0158, 0.5079, 0.623], ["O", 0.1982, 0.827, 0.6208], ["O", 0.3953, 0.555, 0.6363], ["Ge", 0.0723, 0.8045, 0.8515], ["B", 0.2896, 0.3042, 0.8597], ["Ge", 0.0595, 0.2563, 0.8987], ["O", 0.1542, 0.7203, 0.9219], ["B", 0.6592, 0.9774, 0.8361], ["Ge", 0.9272, 0.5918, 0.6457], ["B", 0.2046, 0.0415, 0.8569], ["O", 0.375, 0.655, 0.9632], ["O", 0.0499, 0.3033, 0.7823], ["O", 0.9943, 0.6808, 0.7715], ["O", 0.1557, 0.9481, 0.6809], ["B", 0.9461, 0.1349, 0.7133], ["O", 0.697, 0.3406, 0.9624], ["B", 0.6631, 0.1277, 0.6764], ["B", 0.4844, 0.1167, 0.761], ["O", 0.0006, 0.7716, 0.8164], ["B", 0.9664, 0.6609, 0.7999], ["O", 0.883, 0.1713, 0.962], ["O", 0.0265, 0.4869, 0.9596], ["O", 0.9934, 0.181, 0.7396], ["O", 0.8383, 0.1687, 0.6209], ["O", 0.3659, 0.1584, 0.6829], ["B", 0.6494, 0.7655, 0.7481], ["Ge", 0.6379, 0.2945, 0.7181], ["B", 0.9051, 0.4063, 0.7294], ["O", 0.1129, 0.9289, 0.7646], ["O", 0.3784, 0.7924, 0.773], ["O", 0.5524, 0.6728, 0.8798], ["O", 0.5826, 0.0777, 0.7631], ["O", 0.518, 0.4635, 0.8979], ["B", 0.9851, 0.272, 0.7581], ["O", 0.5848, 0.3187, 0.9195], ["B", 0.3148, 0.1359, 0.9353], ["O", 0.9474, 0.7135, 0.879], ["O", 0.6911, 0.023, 0.6705], ["O", 0.0013, 0.4481, 0.7077], ["Ge", 0.3012, 0.3654, 0.6416], ["O", 0.0791, 0.4296, 0.6638], ["B", 0.6431, 0.2711, 0.9383], ["O", 0.9723, 0.6932, 0.9684], ["O", 0.6523, 0.1574, 0.9298], ["Ge", 0.3853, 0.5309, 0.7327], ["B", 0.2371, 0.0487, 0.7676], ["B", 0.8743, 0.2123, 0.8527], ["O", 0.491, 0.5163, 0.9608], ["O", 0.9288, 0.0074, 0.6481], ["O", 0.2937, 0.1842, 0.8573], ["O", 0.3071, 0.8699, 0.97], ["O", 0.8496, 0.4682, 0.8684], ["O", 0.346, 0.2533, 0.9195], ["B", 0.358, 0.5207, 0.8328], ["B", 0.2531, 0.2183, 0.7363], ["O", 0.1175, 0.6605, 0.8481], ["Ge", 0.6129, 0.9869, 0.9355], ["O", 0.3595, 0.3344, 0.6091], ["O", 0.4511, 0.8858, 0.9195], ["O", 0.3219, 0.1433, 0.9631], ["O", 0.1072, 0.0531, 0.6157], ["B", 0.5459, 0.7343, 0.8564], ["O", 0.4554, 0.661, 0.835], ["O", 0.3986, 0.7979, 0.712], ["O", 0.2832, 0.0151, 0.9211], ["O", 0.0356, 0.1171, 0.9192], ["O", 0.889, 0.9977, 0.7069], ["O", 0.5327, 0.6347, 0.753], ["O", 0.9239, 0.8037, 0.7003], ["O", 0.9056, 0.3315, 0.7512], ["O", 0.8694, 0.5399, 0.9148], ["O", 0.3554, 0.0414, 0.773], ["B", 0.4272, 0.5836, 0.9492], ["O", 0.1467, 0.3864, 0.62], ["O", 0.6374, 0.1944, 0.6551], ["O", 0.1691, 0.7839, 0.7374], ["O", 0.6606, 0.1601, 0.7037], ["O", 0.1901, 0.1141, 0.7164], ["O", 0.2002, 0.3283, 0.8761], ["O", 0.427, 0.3865, 0.6656], ["O", 0.7631, 0.1156, 0.838], ["B", 0.495, 0.5728, 0.8998], ["Ge", 0.2908, 0.7298, 0.7419], ["B", 0.0642, 0.0898, 0.6395], ["O", 0.321, 0.3545, 0.7276], ["B", 0.4139, 0.7152, 0.6928], ["B", 0.7017, 0.3262, 0.6446], ["Ge", 0.2996, 0.8742, 0.9334], ["O", 0.7991, 0.4352, 0.7267], ["O", 0.7455, 0.7748, 0.7292], ["B", 0.3286, 0.849, 0.6232], ["Ge", 0.9988, 0.6146, 0.9396], ["O", 0.7409, 0.9514, 0.9236], ["O", 0.5757, 0.3697, 0.6949], ["O", 0.6073, 0.9525, 0.9719], ["Ge", 0.9675, 0.5039, 0.8409], ["O", 0.1596, 0.3653, 0.9621], ["O", 0.81, 0.4302, 0.6601], ["O", 0.6669, 0.8614, 0.6224], ["O", 0.3364, 0.7181, 0.6203], ["B", 0.2348, 0.0752, 0.6934], ["O", 0.4261, 0.6014, 0.6987], ["B", 0.0919, 0.7981, 0.7589], ["O", 0.9079, 0.5238, 0.8082], ["O", 0.0631, 0.9732, 0.8544], ["Ge", 0.7768, 0.0149, 0.6407]]}, "structure_after_r2scan": {"lattice_angstrom": [[9.567, 5.524, 0.0], [-9.567, 5.524, 0.0], [0.0, 0.0, 48.044]], "sites_fractional": [["Ga", 0.0026, 0.5017, 0.5827], ["Ga", 0.1671, 0.838, 0.5845], ["Ga", 0.0084, 0.0056, 0.5836], ["Ga", 0.1639, 0.3371, 0.5834], ["Ga", 0.3364, 0.6709, 0.582], ["Ga", 0.332, 0.1808, 0.5832], ["Ga", 0.4898, 0.4845, 0.5836], ["Ga", 0.6685, 0.8352, 0.5855], ["Ga", 0.4986, 0.0026, 0.5841], ["Ga", 0.6683, 0.332, 0.5835], ["Ga", 0.836, 0.6639, 0.5856], ["Ga", 0.8332, 0.1647, 0.5837], ["N", 0.168, 0.669, 0.5703], ["N", 0.332, 0.0094, 0.5714], ["N", 0.1668, 0.1754, 0.5686], ["N", 0.3334, 0.5033, 0.5708], ["N", 0.5032, 0.8364, 0.5702], ["N", 0.5068, 0.333, 0.5685], ["N", 0.663, 0.6606, 0.574], ["N", 0.8372, 0.9988, 0.5709], ["N", 0.6662, 0.1644, 0.5709], ["N", 0.836, 0.4998, 0.5706], ["N", 0.9998, 0.8337, 0.5713], ["N", 0.9968, 0.3338, 0.57], ["Ga", 0.1665, 0.6671, 0.5298], ["Ga", 0.3332, 0.0018, 0.5305], ["Ga", 0.1667, 0.1677, 0.5291], ["Ga", 0.3332, 0.5002, 0.5298], ["Ga", 0.5012, 0.8343, 0.53], ["Ga", 0.5009, 0.3329, 0.529], ["Ga", 0.6663, 0.6658, 0.5313], ["Ga", 0.8342, 0.9999, 0.5303], ["Ga", 0.6663, 0.1662, 0.5302], ["Ga", 0.8335, 0.5, 0.5301], ["Ga", 0.0001, 0.8334, 0.5304], ["Ga", 0.9994, 0.3331, 0.5297], ["N", 0.0, 0.5, 0.5166], ["N", 0.1667, 0.8333, 0.5166], ["N", 0.0, 0.0, 0.5166], ["N", 0.1667, 0.3333, 0.5166], ["N", 0.3333, 0.6667, 0.5166], ["N", 0.3333, 0.1667, 0.5166], ["N", 0.5, 0.5, 0.5166], ["N", 0.6667, 0.8333, 0.5166], ["N", 0.5, 0.0, 0.5166], ["N", 0.6667, 0.3333, 0.5166], ["N", 0.8333, 0.6667, 0.5166], ["N", 0.8333, 0.1667, 0.5166], ["Ga", 0.0, 0.5, 0.4759], ["Ga", 0.1667, 0.8333, 0.4759], ["Ga", 0.0, 0.0, 0.4759], ["Ga", 0.1667, 0.3333, 0.4759], ["Ga", 0.3333, 0.6667, 0.4759], ["Ga", 0.3333, 0.1667, 0.4759], ["Ga", 0.5, 0.5, 0.4759], ["Ga", 0.6667, 0.8333, 0.4759], ["Ga", 0.5, 0.0, 0.4759], ["Ga", 0.6667, 0.3333, 0.4759], ["Ga", 0.8333, 0.6667, 0.4759], ["Ga", 0.8333, 0.1667, 0.4759], ["N", 0.1667, 0.6667, 0.4626], ["N", 0.3333, 1.0, 0.4626], ["N", 0.1667, 0.1667, 0.4626], ["N", 0.3333, 0.5, 0.4626], ["N", 0.5, 0.8333, 0.4626], ["N", 0.5, 0.3333, 0.4626], ["N", 0.6667, 0.6667, 0.4626], ["N", 0.8333, 1.0, 0.4626], ["N", 0.6667, 0.1667, 0.4626], ["N", 0.8333, 0.5, 0.4626], ["N", 0.0, 0.8333, 0.4626], ["N", 1.0, 0.3333, 0.4626], ["Ga", 0.1667, 0.6667, 0.4218], ["Ga", 0.3333, 1.0, 0.4218], ["Ga", 0.1667, 0.1667, 0.4218], ["Ga", 0.3333, 0.5, 0.4218], ["Ga", 0.5, 0.8333, 0.4218], ["Ga", 0.5, 0.3333, 0.4218], ["Ga", 0.6667, 0.6667, 0.4218], ["Ga", 0.8333, 1.0, 0.4218], ["Ga", 0.6667, 0.1667, 0.4218], ["Ga", 0.8333, 0.5, 0.4218], ["Ga", 0.0, 0.8333, 0.4218], ["Ga", 1.0, 0.3333, 0.4218], ["N", 0.0, 0.5, 0.4085], ["N", 0.1667, 0.8333, 0.4085], ["N", 0.0, 0.0, 0.4085], ["N", 0.1667, 0.3333, 0.4085], ["N", 0.3333, 0.6667, 0.4085], ["N", 0.3333, 0.1667, 0.4085], ["N", 0.5, 0.5, 0.4085], ["N", 0.6667, 0.8333, 0.4085], ["N", 0.5, 0.0, 0.4085], ["N", 0.6667, 0.3333, 0.4085], ["N", 0.8333, 0.6667, 0.4085], ["N", 0.8333, 0.1667, 0.4085], ["Ga", 0.0, 0.5, 0.3678], ["Ga", 0.1667, 0.8333, 0.3678], ["Ga", 0.0, 0.0, 0.3678], ["Ga", 0.1667, 0.3333, 0.3678], ["Ga", 0.3333, 0.6667, 0.3678], ["Ga", 0.3333, 0.1667, 0.3678], ["Ga", 0.5, 0.5, 0.3678], ["Ga", 0.6667, 0.8333, 0.3678], ["Ga", 0.5, 0.0, 0.3678], ["Ga", 0.6667, 0.3333, 0.3678], ["Ga", 0.8333, 0.6667, 0.3678], ["Ga", 0.8333, 0.1667, 0.3678], ["N", 0.1667, 0.6667, 0.3544], ["N", 0.3333, 1.0, 0.3544], ["N", 0.1667, 0.1667, 0.3544], ["N", 0.3333, 0.5, 0.3544], ["N", 0.5, 0.8333, 0.3544], ["N", 0.5, 0.3333, 0.3544], ["N", 0.6667, 0.6667, 0.3544], ["N", 0.8333, 1.0, 0.3544], ["N", 0.6667, 0.1667, 0.3544], ["N", 0.8333, 0.5, 0.3544], ["N", 0.0, 0.8333, 0.3544], ["N", 1.0, 0.3333, 0.3544], ["H", 0.3333, 1.0, 0.3332], ["H", 0.1667, 0.1667, 0.3332], ["H", 0.3333, 0.5, 0.3332], ["H", 0.5, 0.8333, 0.3332], ["H", 0.6667, 0.6667, 0.3332], ["H", 0.6667, 0.1667, 0.3332], ["H", 0.8333, 0.5, 0.3332], ["H", 0.0, 0.8333, 0.3332], ["H", 1.0, 0.3333, 0.3332], ["Ga", 0.0009, 0.4984, 0.0004], ["Ga", 0.1749, 0.8344, 0.9988], ["Ga", 0.9935, 0.9936, 0.0005], ["Ga", 0.1637, 0.3334, 0.9992], ["Ga", 0.334, 0.6593, 0.9994], ["Ga", 0.3311, 0.1651, 0.0002], ["Ga", 0.5012, 0.5016, 0.9992], ["Ga", 0.66, 0.8403, 0.0011], ["Ga", 0.4935, 0.9831, 0.9994], ["Ga", 0.6656, 0.3306, 0.9995], ["Ga", 0.8509, 0.6724, 0.999], ["Ga", 0.8331, 0.1622, 0.999], ["N", 0.1681, 0.6632, 0.0126], ["N", 0.3378, 0.0039, 0.0145], ["N", 0.1612, 0.1648, 0.0123], ["N", 0.3319, 0.4933, 0.0142], ["N", 0.4899, 0.8208, 0.0163], ["N", 0.4995, 0.3342, 0.0127], ["N", 0.6758, 0.6729, 0.0104], ["N", 0.8297, 0.9976, 0.0146], ["N", 0.6637, 0.1613, 0.0118], ["N", 0.8332, 0.4976, 0.013], ["N", 0.0101, 0.8378, 0.0141], ["N", 0.9969, 0.3318, 0.0136], ["Ga", 0.1674, 0.6666, 0.0534], ["Ga", 0.334, 0.0004, 0.0541], ["Ga", 0.1658, 0.1667, 0.0533], ["Ga", 0.3329, 0.4994, 0.054], ["Ga", 0.4983, 0.832, 0.0553], ["Ga", 0.4997, 0.3333, 0.0534], ["Ga", 0.6684, 0.6678, 0.0528], ["Ga", 0.8329, 0.0, 0.0544], ["Ga", 0.6661, 0.1656, 0.053], ["Ga", 0.8333, 0.4996, 0.0537], ["Ga", 0.0018, 0.8341, 0.0541], ["Ga", 0.9996, 0.333, 0.0538], ["N", 0.0, 0.5, 0.0674], ["N", 0.1667, 0.8333, 0.0674], ["N", 0.0, 0.0, 0.0674], ["N", 0.1667, 0.3333, 0.0674], ["N", 0.3333, 0.6667, 0.0674], ["N", 0.3333, 0.1667, 0.0674], ["N", 0.5, 0.5, 0.0674], ["N", 0.6667, 0.8333, 0.0674], ["N", 0.5, 0.0, 0.0674], ["N", 0.6667, 0.3333, 0.0674], ["N", 0.8333, 0.6667, 0.0674], ["N", 0.8333, 0.1667, 0.0674], ["Ga", 0.0, 0.5, 0.1081], ["Ga", 0.1667, 0.8333, 0.1081], ["Ga", 0.0, 0.0, 0.1081], ["Ga", 0.1667, 0.3333, 0.1081], ["Ga", 0.3333, 0.6667, 0.1081], ["Ga", 0.3333, 0.1667, 0.1081], ["Ga", 0.5, 0.5, 0.1081], ["Ga", 0.6667, 0.8333, 0.1081], ["Ga", 0.5, 0.0, 0.1081], ["Ga", 0.6667, 0.3333, 0.1081], ["Ga", 0.8333, 0.6667, 0.1081], ["Ga", 0.8333, 0.1667, 0.1081], ["N", 0.1667, 0.6667, 0.1214], ["N", 0.3333, 1.0, 0.1214], ["N", 0.1667, 0.1667, 0.1214], ["N", 0.3333, 0.5, 0.1214], ["N", 0.5, 0.8333, 0.1214], ["N", 0.5, 0.3333, 0.1214], ["N", 0.6667, 0.6667, 0.1214], ["N", 0.8333, 1.0, 0.1214], ["N", 0.6667, 0.1667, 0.1214], ["N", 0.8333, 0.5, 0.1214], ["N", 0.0, 0.8333, 0.1214], ["N", 1.0, 0.3333, 0.1214], ["Ga", 0.1667, 0.6667, 0.1622], ["Ga", 0.3333, 1.0, 0.1622], ["Ga", 0.1667, 0.1667, 0.1622], ["Ga", 0.3333, 0.5, 0.1622], ["Ga", 0.5, 0.8333, 0.1622], ["Ga", 0.5, 0.3333, 0.1622], ["Ga", 0.6667, 0.6667, 0.1622], ["Ga", 0.8333, 1.0, 0.1622], ["Ga", 0.6667, 0.1667, 0.1622], ["Ga", 0.8333, 0.5, 0.1622], ["Ga", 0.0, 0.8333, 0.1622], ["Ga", 1.0, 0.3333, 0.1622], ["N", 0.0, 0.5, 0.1755], ["N", 0.1667, 0.8333, 0.1755], ["N", 0.0, 0.0, 0.1755], ["N", 0.1667, 0.3333, 0.1755], ["N", 0.3333, 0.6667, 0.1755], ["N", 0.3333, 0.1667, 0.1755], ["N", 0.5, 0.5, 0.1755], ["N", 0.6667, 0.8333, 0.1755], ["N", 0.5, 0.0, 0.1755], ["N", 0.6667, 0.3333, 0.1755], ["N", 0.8333, 0.6667, 0.1755], ["N", 0.8333, 0.1667, 0.1755], ["Ga", 0.0, 0.5, 0.2162], ["Ga", 0.1667, 0.8333, 0.2162], ["Ga", 0.0, 0.0, 0.2162], ["Ga", 0.1667, 0.3333, 0.2162], ["Ga", 0.3333, 0.6667, 0.2162], ["Ga", 0.3333, 0.1667, 0.2162], ["Ga", 0.5, 0.5, 0.2162], ["Ga", 0.6667, 0.8333, 0.2162], ["Ga", 0.5, 0.0, 0.2162], ["Ga", 0.6667, 0.3333, 0.2162], ["Ga", 0.8333, 0.6667, 0.2162], ["Ga", 0.8333, 0.1667, 0.2162], ["N", 0.1667, 0.6667, 0.2296], ["N", 0.3333, 1.0, 0.2296], ["N", 0.1667, 0.1667, 0.2296], ["N", 0.3333, 0.5, 0.2296], ["N", 0.5, 0.8333, 0.2296], ["N", 0.5, 0.3333, 0.2296], ["N", 0.6667, 0.6667, 0.2296], ["N", 0.8333, 1.0, 0.2296], ["N", 0.6667, 0.1667, 0.2296], ["N", 0.8333, 0.5, 0.2296], ["N", 0.0, 0.8333, 0.2296], ["N", 1.0, 0.3333, 0.2296], ["H", 0.3333, 1.0, 0.2508], ["H", 0.1667, 0.1667, 0.2508], ["H", 0.3333, 0.5, 0.2508], ["H", 0.5, 0.8333, 0.2508], ["H", 0.6667, 0.6667, 0.2508], ["H", 0.6667, 0.1667, 0.2508], ["H", 0.8333, 0.5, 0.2508], ["H", 0.0, 0.8333, 0.2508], ["H", 1.0, 0.3333, 0.2508], ["O", 0.8645, 0.1867, 0.8811], ["Ge", 0.085, 0.3169, 0.8237], ["O", 0.5346, 0.2081, 0.7498], ["O", 0.648, 0.8873, 0.8108], ["O", 0.9259, 0.9249, 0.965], ["O", 0.8805, 0.6654, 0.6224], ["O", 0.6305, 0.875, 0.8598], ["B", 0.3736, 0.6527, 0.6446], ["O", 0.2211, 0.9227, 0.8584], ["O", 0.3653, 0.4117, 0.8556], ["Ge", 0.891, 0.0298, 0.9438], ["B", 0.0851, 0.4016, 0.947], ["B", 0.4853, 0.337, 0.9151], ["O", 0.2335, 0.4822, 0.8264], ["O", 0.3825, 0.7209, 0.6687], ["O", 0.6651, 0.3452, 0.6209], ["B", 0.0548, 0.8109, 0.6837], ["O", 0.0637, 0.3848, 0.9182], ["O", 0.9357, 0.3294, 0.8394], ["O", 0.9697, 0.2116, 0.696], ["Ge", 0.5847, 0.8977, 0.7786], ["B", 0.8672, 0.8503, 0.7103], ["B", 0.0668, 0.4132, 0.6368], ["B", 0.0151, 0.3493, 0.691], ["O", 0.4579, 0.9622, 0.6212], ["O", 0.6806, 0.8616, 0.7545], ["O", 0.426, 0.5863, 0.9204], ["B", 0.4646, 0.293, 0.6848], ["O", 0.2515, 0.5239, 0.7513], ["B", 0.8655, 0.5631, 0.8903], ["O", 0.1707, 0.2033, 0.6577], ["O", 0.2752, 0.1587, 0.7679], ["O", 0.0448, 0.6955, 0.6701], ["O", 0.0153, 0.4961, 0.6239], ["O", 0.2054, 0.8235, 0.6212], ["O", 0.3861, 0.5398, 0.6401], ["Ge", 0.0382, 0.7895, 0.8541], ["B", 0.2621, 0.2785, 0.8626], ["Ge", 0.0251, 0.2381, 0.8983], ["O", 0.1512, 0.719, 0.9214], ["B", 0.6713, 0.9505, 0.8361], ["Ge", 0.9316, 0.5816, 0.6454], ["B", 0.1811, 0.0233, 0.8601], ["O", 0.3648, 0.6497, 0.9624], ["O", 0.0595, 0.2699, 0.7892], ["O", 0.9759, 0.669, 0.7761], ["O", 0.1833, 0.9287, 0.6839], ["B", 0.9584, 0.1241, 0.7175], ["O", 0.6726, 0.354, 0.9621], ["B", 0.6651, 0.12, 0.678], ["B", 0.5114, 0.0998, 0.7667], ["O", 0.9543, 0.7538, 0.8205], ["B", 0.9277, 0.6474, 0.803], ["O", 0.8957, 0.1647, 0.9634], ["O", 0.0263, 0.4809, 0.9591], ["O", 0.0033, 0.172, 0.7443], ["O", 0.8359, 0.1642, 0.6216], ["O", 0.3797, 0.1506, 0.6854], ["B", 0.6534, 0.7415, 0.7411], ["Ge", 0.6484, 0.2813, 0.7217], ["B", 0.9257, 0.3985, 0.7338], ["O", 0.1367, 0.9125, 0.7741], ["O", 0.4069, 0.7774, 0.7776], ["O", 0.5859, 0.6728, 0.8838], ["O", 0.613, 0.065, 0.771], ["O", 0.55, 0.4688, 0.9047], ["B", 0.0042, 0.2651, 0.763], ["O", 0.5614, 0.2711, 0.9184], ["B", 0.3033, 0.1362, 0.9354], ["O", 0.9215, 0.6988, 0.8824], ["O", 0.6917, 0.0155, 0.6713], ["O", 0.0143, 0.4354, 0.7112], ["Ge", 0.3163, 0.3545, 0.644], ["O", 0.0617, 0.4055, 0.665], ["B", 0.6369, 0.2654, 0.9402], ["O", 0.978, 0.69, 0.9693], ["O", 0.6731, 0.1634, 0.9395], ["Ge", 0.3781, 0.4983, 0.7338], ["B", 0.2641, 0.0306, 0.7733], ["B", 0.8399, 0.1941, 0.8544], ["O", 0.4912, 0.5221, 0.9621], ["O", 0.9338, 0.0196, 0.6533], ["O", 0.2787, 0.1668, 0.8609], ["O", 0.3058, 0.8745, 0.969], ["O", 0.8143, 0.4511, 0.8715], ["O", 0.3443, 0.2595, 0.9199], ["B", 0.3481, 0.5158, 0.8436], ["B", 0.2709, 0.19, 0.7406], ["O", 0.081, 0.6422, 0.8493], ["Ge", 0.6088, 0.9846, 0.9366], ["O", 0.3685, 0.3305, 0.6106], ["O", 0.4501, 0.9006, 0.9189], ["O", 0.3032, 0.1403, 0.9631], ["O", 0.0972, 0.0557, 0.6176], ["B", 0.5508, 0.7324, 0.8635], ["O", 0.4393, 0.654, 0.8459], ["O", 0.3876, 0.7623, 0.7168], ["O", 0.2683, 0.0148, 0.9209], ["O", 0.0209, 0.1049, 0.9175], ["O", 0.9094, 0.9879, 0.7122], ["O", 0.5398, 0.6129, 0.7485], ["O", 0.9398, 0.7989, 0.6965], ["O", 0.9509, 0.35, 0.758], ["O", 0.8607, 0.5259, 0.9178], ["O", 0.3814, 0.0216, 0.7785], ["B", 0.423, 0.5812, 0.9494], ["O", 0.1394, 0.3676, 0.6214], ["O", 0.638, 0.1911, 0.6579], ["O", 0.1734, 0.7501, 0.7477], ["O", 0.6652, 0.1476, 0.7059], ["O", 0.2138, 0.0796, 0.7221], ["O", 0.1308, 0.2693, 0.8676], ["O", 0.4502, 0.3768, 0.6663], ["O", 0.7486, 0.0964, 0.837], ["B", 0.5164, 0.5715, 0.9035], ["Ge", 0.2996, 0.7022, 0.7489], ["B", 0.0656, 0.093, 0.6423], ["O", 0.3211, 0.3228, 0.7308], ["B", 0.3812, 0.677, 0.6954], ["B", 0.7031, 0.3201, 0.6459], ["Ge", 0.2927, 0.8781, 0.9327], ["O", 0.8108, 0.4127, 0.7323], ["O", 0.7422, 0.7469, 0.7211], ["B", 0.3351, 0.8442, 0.6239], ["Ge", 0.0005, 0.6114, 0.9402], ["O", 0.7339, 0.946, 0.9241], ["O", 0.5788, 0.3612, 0.7017], ["O", 0.6037, 0.9403, 0.9722], ["Ge", 0.9246, 0.493, 0.843], ["O", 0.1632, 0.3645, 0.9616], ["O", 0.808, 0.4273, 0.6615], ["O", 0.6787, 0.8563, 0.6232], ["O", 0.3428, 0.7118, 0.6217], ["B", 0.2563, 0.0549, 0.6969], ["O", 0.3731, 0.5506, 0.6995], ["B", 0.0973, 0.7786, 0.7667], ["O", 0.8585, 0.507, 0.811], ["O", 0.0399, 0.9627, 0.8584], ["Ge", 0.7797, 0.0115, 0.6413]]}, "definitions": "The barrier for holes is the channel's valence edge less the insulator's, and that for electrons is the insulator's conduction edge less the channel's. By our own rule, the glass's valence edge passes over one filled level for every 20 anions, which in oxides usually puts it 0.2 to 0.7 eV under the highest, and with nitrogen can put it further. Its conduction edge passes over up to as many empty levels that are spread over fewer than ten atoms.", "run_times": ["r²SCAN and HSE06 on the channel's crystal (4 atoms): 11 s on 16 vCPUs (Intel Xeon).", "melt, quench and vibrations of the glass with PET-MAD, 6 runs (122 atoms): 2,634 to 3,146 s each on 4 vCPUs (AMD EPYC).", "r²SCAN relaxation of the glass in the DFT code, 6 runs (122 atoms): 515 to 934 s each on 16 vCPUs (AMD EPYC, Intel Xeon).", "levels of the glass in the DFT code, once with HSE06 and twice with dielectric-dependent PBE0, 6 runs (122 atoms): 294 to 739 s each on 16 vCPUs (AMD EPYC, Intel Xeon).", "melt and quench of the insulator on the channel with PET-MAD, 10 runs (307 atoms): 1,270 to 3,228 s each on 16 vCPUs (AMD EPYC).", "r²SCAN relaxation of the stack in the DFT code, 10 runs (397 atoms): 506 to 1,417 s each on 16 vCPUs (Intel Xeon)."]}